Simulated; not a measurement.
{"formula": "Co2NiZn8", "space_group": "Immm", "property": "magnetic ground state among collinear orders", "method": {"name": "r²SCAN", "program": "dft", "known_error": "On metals of V to Ni other than oxides and halides in our tests, it told rightly whether a magnet has a net moment or is an antiferromagnet in 82 of 96, made strong magnets' net moments 14% too large on average, and gave moments to 13 of 22 that have no magnetic order. Its competing phases and elements may have used any of our builds. Put on one zero, their energies agreed within 0.13 meV per atom in nine of ten, but about one magnetic run in fifty ended in another state."}, "notes": ["The moments are spins alone, and a site's is that within a sphere whose radius is about 0.4 of its atom's shortest bond.", "r²SCAN puts the magnetic metals Cr, Fe and Co too low in energy beside many of their compounds, so one that has been made can seem unstable, most of all where that element is among its competing phases.", "Plain r²SCAN's moments in the antiferromagnetic metals that we tested were about right where the measured ones are large, but 1 to 2 μB too high where those are about 2 μB or less. Plain r²SCAN also gives moments, small or large, to many metals that have no magnetic order."], "caution": "Some of these results are doubtful; see the notes after them.", "values": {"magnetic_order": "antiferromagnetic", "kind_of_order_is_decided_in_this_method": true, "net_moment_μB_per_formula_unit": 0.0, "site_moments_μB": {"Co": [1.6, -1.6], "Ni": [0.08, -0.08]}, "list_of_orders": [{"order": "the ground state's order (spins opposed in all of the Co–Co pairs at 3.91 Å, none at 4.00 Å and none at 4.62 Å)", "energy_meV_per_magnetic_atom": -33}, {"order": "spins opposed in half of the Co–Co pairs at 3.91 Å, all at 4.00 Å and all at 4.62 Å", "energy_meV_per_magnetic_atom": -27}, {"order": "spins opposed in none of the Co–Co pairs at 3.91 Å, none at 4.00 Å and all at 4.62 Å", "energy_meV_per_magnetic_atom": -26}, {"order": "spins opposed in all of the Co–Co pairs at 3.91 Å, none at 4.00 Å and all at 4.62 Å", "energy_meV_per_magnetic_atom": -21}, {"order": "parallel spins", "energy_meV_per_magnetic_atom": 0}]}, "structure": {"cell": {"a": 3.994, "b": 6.375, "c": 11.338}, "sites": [["Co", "4i", 0, 0, 0.2957], ["Ni", "2a", 0, 0, 0], ["Zn", "4h", 0, 0.1974, 0.5], ["Zn", "4j", 0.5, 0, 0.151], ["Zn", "8l", 0, 0.2898, 0.1433]], "relaxed_in": "r²SCAN", "starting_structure": "a calculated one from the Alexandria database"}, "ground_state": {"method": "r²SCAN", "program": "dft", "energy_above_hull_meV_per_atom": 101}, "notes_on_the_results": {"notes": ["By their coarse meshes of k-points, the list's energies can be several meV off.", "Spins are opposed in all of the Co–Co pairs at 3.90 Å and in none at 3.99 Å. The spins form alternating (010) layers, 3.2 Å apart.", "This is the lowest state found from 11 collinear starts. The list's distances and energies, per Co, are from rougher runs with fewer k-points, on the structure relaxed from parallel spins. With the two compared states relaxed and with the full k-points, this state lies 32 meV per Co below parallel spins. The list leaves out further states, from −10.0 up."]}}